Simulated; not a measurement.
{"formula": "RhTe6I3", "space_group": "R-3c", "property": "self-trapping of a carrier as a small polaron", "of": {"carrier": "electron"}, "method": {"name": "r²SCAN+rVV10 supercell at one k-point, searched from several distortions in PBEsol, with the carrier's self-interaction avoided by taking its energy from an orbital of the distorted, neutral cell and its forces from a run with a twentieth of it, and corrected for the cell's size", "program": "VASP 6.6.1, with our DFT code for the permittivities, and pydefect 0.10.1 for the correction", "known_error": "In 34 cases in oxides and halides, of which only three were free holes, it agreed with measurement on whether a carrier traps itself."}, "notes": ["A starting distortion around a single atom was calculated for Te, and for no other element.", "The values leave out spin–orbit coupling.", "The remaining notes are on the crystal's structure and ground state.", "Without spin–orbit coupling, a narrow gap in r²SCAN+rVV10 of a compound of Sb, Te, Hg or Tl can be too wide as well as too narrow.", "With spin–orbit coupling a gap in r²SCAN+rVV10 is usually too narrow, so it needn't be nearer the real one than the gap without."], "caution": "The crystal's structure or ground state is in some doubt; see the notes after the results.", "values": {"trapping_energy_eV": 0.0}, "structure": {"cell": {"a": 15.436, "c": 9.989}, "sites": [["Rh", "6a", 0, 0, 0.25], ["Te", "36f", 0.0679, 0.1635, 0.095], ["I", "18e", 0.7319, 0, 0.25]], "relaxed_in": "r²SCAN+rVV10", "starting_structure": "a calculated one from the Materials Project"}, "ground_state": {"method": "r²SCAN+rVV10", "program": "our DFT code", "energy_above_hull_meV_per_atom": 0, "magnetic_order": "none"}, "notes_on_the_results": {"notes": ["The supercell has 60 atoms, and its images lie 10.0 Å apart. In that cell, at one mean-value k-point, away from Γ, VASP relaxed three starting distortions with PBEsol, in which none bound the electron, and then the likeliest of them with r²SCAN+rVV10. In r²SCAN+rVV10, at that k-point, the undistorted cell's lowest empty orbital is 69% on Te, 22% on I and 8% on Rh, counting only what lies within spheres about the atoms, which would miss much of it if it is s-like.", "No self-trapped electron was found. Held on and around one Te (one with 1 I, 1 Rh and 2 Te neighbours), it costs 0.22 eV more than a free electron at the conduction-band bottom, and is on the verge of spreading out. So the trapping energy is given as 0. A large polaron, wider than the cell, isn't ruled out.", "The remaining notes are on the crystal's structure and ground state.", "The ground state's band edges weren't searched for again with spin–orbit coupling, so its gap with that may be too wide."]}, "run_times": {"this_property": ["Our DFT code, r²SCAN single point, 2 runs (20 atoms): 26 s (3×3×3 k-mesh) and 47 s (4×4×4 k-mesh) on 4 vCPUs (AMD EPYC).", "Our DFT code, r²SCAN single point with band energies, 2 runs (20 atoms, 3×3×3 k-mesh): 15 s (bands at 25 k-points) and 18 s (bands at 37 k-points) on 16 vCPUs (AMD EPYC).", "Our DFT code, r²SCAN DFPT Γ-point phonons, permittivity and Born charges with their ground state (20 atoms, 32 k-points, 250-point k-mesh for the density and further k-points of its own for the field's response): 5.4 min on 16 vCPUs (AMD EPYC).", "pydefect, finite-size charge corrections: 6 s on 4 vCPUs (AMD EPYC)."]}}